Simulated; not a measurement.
{"formula": "Tm2Sn2O7", "space_group": "Fd-3m", "property": "dielectric response", "method": {"name": "r²SCAN perturbation theory, at 0 K", "program": "our DFT code", "known_error": "In our tests against measurements, in r²SCAN, electronic permittivities of main-group and closed-shell compounds were typically 4% too high (65 crystals), and static ones under 20 were 4% off (85, mostly measured at room temperature); in oxides with 4f in the core, three electronic ones were within 7% and four static ones under 30 were 1 to 22% off."}, "notes": ["The indices and the reflectance, at normal incidence, hold well below the gap and above the vibrations, and the polarisability is by Clausius and Mossotti's relation.", "Tensors have x along a and y in the plane of a and b, and a Born tensor is that of the atom at its site's listed position, with a row for each direction of the field. An element's sites are numbered in the structure's order.", "The listed frequencies are harmonic, at Γ and transverse, with each degenerate set given once. Stability away from Γ wasn't calculated.", "The values leave out spin–orbit coupling.", "The remaining notes are on the crystal's structure and ground state.", "Tm is calculated as trivalent, with its 4f electrons held in the core, so their moment and levels are left out. Its PAW file is pslibrary's, regenerated with an added f projector that was set by agreement with VASP.", "Tm's empty 4f level may really lie below the conduction band, and narrow the gap.", "The gap in r²SCAN is usually too narrow, unless a real 4f level lies inside it.", "The ground state's values with spin–orbit coupling are our DFT code's without it, plus the changes that VASP finds in r²SCAN, since our DFT code can't add it with our PAW files that hold 4f electrons in the core."], "structure": {"origin_choice": 2, "cell": {"a": 10.298}, "sites": [["Tm", "16c", 0, 0, 0], ["Sn", "16d", 0.5, 0.5, 0.5], ["O", "8a", 0.125, 0.125, 0.125], ["O", "48f", 0.4096, 0.125, 0.125]], "relaxed_in": "r²SCAN", "starting_structure": "a calculated one from the Materials Project"}, "values": {"static_permittivity": 19.7, "electronic_permittivity": 3.99, "ionic_permittivity": 15.7, "refractive_index": 2.0, "principal_refractive_indices": [1.998, 1.998, 1.998], "birefringence": 0.0, "reflectance_below_the_gap": 0.111, "electronic_polarisability_Å3_per_formula_unit": 16.3, "static_permittivity_tensor": [[19.7, 0, 0], [0, 19.7, 0], [0, 0, 19.7]], "electronic_permittivity_tensor": [[3.99, 0, 0], [0, 3.99, 0], [0, 0, 3.99]], "born_charges_e": [{"site": "Tm", "mean": 3.87, "tensor": [[3.87, 0.03, 0.03], [0.03, 3.87, 0.03], [0.03, 0.03, 3.87]]}, {"site": "Sn", "mean": 4.08, "tensor": [[4.08, -0.21, -0.21], [-0.21, 4.08, -0.21], [-0.21, -0.21, 4.08]]}, {"site": "O1", "mean": -2.58}, {"site": "O2", "mean": -2.22, "tensor": [[-2.14, 0, 0], [0, -2.26, -0.29], [0, -0.29, -2.26]]}], "infrared_active_frequencies_cm-1": [95, 126, 205, 291, 343, 442, 639], "permittivity_that_each_adds": [6.13, 0.43, 4.23, 0.04, 4.01, 0.42, 0.48], "other_optical_frequencies_cm-1": [57, 97, 164, 166, 224, 237, 279, 310, 318, 357, 412, 422, 461, 497, 538, 577, 729, 764], "highest_polar_longitudinal_frequency_cm-1": 711}, "ground_state": {"method": "r²SCAN", "program": "our DFT code", "energy_above_hull_meV_per_atom": 0, "magnetic_order_without_4f_moments": "none"}, "notes_on_the_results": {"notes": ["Of the 15.7 that the ions add to the mean permittivity, 6.13 comes from the vibration at 95 cm⁻¹ (kinetic energy 46% Tm, 40% Sn and 14% O), 4.23 from that at 205 cm⁻¹ (65% Sn and 31% O) and 4.01 from that at 343 cm⁻¹ (74% O and 23% Sn). The polar vibrations' mean frequency, weighted by what each adds and taken over inverse squares, is 137 cm⁻¹.", "The lowest optical vibration's kinetic energy is 99% Tm, and the highest one's 100% O.", "The structure's symmetry forbids piezoelectricity."]}, "run_times": {"this_property": ["Our DFT code, r²SCAN DFPT Γ-point phonons, permittivity and Born charges with their ground state (22 atoms, 4×4×4 k-mesh, 4×4×4 k-mesh for the field's response in a reduced basis): 11 min on 16 vCPUs (Intel Xeon Platinum 8259CL)."]}}